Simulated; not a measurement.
{"formula": "C3H6N8Na2O4", "space_group": "P-1", "property": "refractive index and optical absorption", "method": {"name": "r²SCAN+rVV10 by independent particles, moved to HSE06's gap, without excitons, local fields, phonons or spin–orbit coupling", "program": "dft", "known_error": "In our tests on 54 crystals with direct gaps over 1.2 eV, it missed the refractive index measured below the gap by 3% on average, while Abbe numbers were about a quarter too high, and absorption near the edge was often only half the measured."}, "notes": ["Local fields, which are strong in a molecule or a molecular ion, would lower the index most along its bonds, and can halve the birefringence, though they hardly changed a carbonate's.", "Coordinates of k are in the reciprocal axes of the conventional cell.", "The remaining notes are on the crystal's structure and ground state.", "The gap in r²SCAN+rVV10 is typically 20 to 30% too narrow, by our tests."], "values": {"refractive_index_at_long_wavelengths": 1.66, "electronic_permittivity": 2.77, "refractive_index_at_589_nm": 1.7, "refractive_index_at_589_nm_by_polarisation": {"at 21° from a": 1.45, "at 24° from c": 1.78, "at 29° from b": 1.84}, "birefringence_at_long_wavelengths": 0.354, "birefringence_at_589_nm": 0.395, "abbe_number": 26, "onset_of_direct_absorption_at_1_per_μm_eV": 4.64, "onset_above_band_gap_eV": 0.28, "onset_of_direct_absorption_at_10_per_μm_eV": 4.68, "direct_absorption_at_589_nm_per_μm": 0, "efficiency_of_an_ideal_solar_cell_0.5_μm_thick_by_direct_absorption_percent": 0.0}, "structure": {"cell": {"a": 6.444, "b": 8.655, "c": 9.048, "alpha": 103.14, "beta": 91.44, "gamma": 105.41}, "sites": [["Na", "2i", 0.0792, 0.2111, 0.0638], ["Na", "2i", 0.4181, 0.2713, 0.375], ["C", "2i", 0.1864, 0.0654, 0.718], ["C", "2i", 0.2177, 0.956, 0.5754], ["C", "2i", 0.2462, 0.2445, 0.7365], ["O", "2i", 0.1085, 0.0063, 0.8226], ["O", "2i", 0.1433, 0.3868, 0.3019], ["O", "2i", 0.2607, 0.7776, 0.0335], ["O", "2i", 0.3838, 0.1242, 0.1242], ["N", "2i", 0.1894, 0.7939, 0.5629], ["N", "2i", 0.2243, 0.7341, 0.4209], ["N", "2i", 0.227, 0.3455, 0.869], ["N", "2i", 0.2698, -0.0041, 0.4435], ["N", "2i", 0.2721, 0.8546, 0.3494], ["N", "2i", 0.289, 0.4945, 0.8457], ["N", "2i", 0.3195, 0.331, 0.6335], ["N", "2i", 0.3443, 0.4869, 0.7039], ["H", "2i", 0.0128, 0.3399, 0.3483], ["H", "2i", 0.1739, 0.5069, 0.3379], ["H", "2i", 0.2663, 0.6659, 0.9757], ["H", "2i", 0.2699, 0.784, 0.1436], ["H", "2i", 0.3391, 0.0045, 0.0908], ["H", "2i", 0.5016, 0.1576, 0.0619]], "relaxed_in": "r²SCAN+rVV10", "starting_structure": "a measured one from the Crystallography Open Database"}, "ground_state": {"method": "r²SCAN+rVV10", "program": "dft", "energy_above_hull_meV_per_atom": 222, "magnetic_order": "none"}, "notes_on_the_results": {"notes": ["Every transition is moved up by 1.11 eV, which makes the least direct gap 4.45 eV, as in HSE06. The band gap in HSE06 is 4.36 eV, and without phonons nothing is absorbed between the two.", "The transition across r²SCAN+rVV10's least direct gap, at the zone-boundary point k = (0.5, −0.5, 0), is weak: its Kane energy 2|p|²/m is 0.02 eV, as a mean over polarisations. That is summed over the 2 transitions within about 0.03 eV of the lowest. The first transition at that point whose mean Kane energy is 1 eV or more lies 2.54 eV higher.", "Some polarisation reaches 1 per μm at 4.63 eV, and at 4.83 eV all of them do, a spread of 0.20 eV. The first polarisation lies at 17° from b and the last at 20° from a, 86° apart.", "Up to 11 eV, the mean ε₂, smoothed, has peaks of 3.6 at 4.9 eV, 2.4 at 7.3 eV, 2.3 at 8.0 eV and 1.2 at 9.2 eV.", "The onsets share the error of HSE06's gap. In our tests on crystals other than halides to which it gave 4 to 6 eV, HSE06 missed 14 measured band gaps by 0.4 eV on average, nearly always too narrow, and 28 edges of absorption by as much, either way."]}, "run_times": {"this_property": ["HSE06 single point with band energies (46 atoms, 12 k-points, bands at 7 k-points): 35 s on 16 vCPUs (AMD EPYC).", "r²SCAN+rVV10 single point with independent-particle optics, 2 runs (46 atoms, 45 k-points): 35 s (1 k-point for the optics, 65 empty bands) and 7.0 min (113 empty bands) on 16 vCPUs (AMD EPYC).", "Together these used 2.2 vCPU-hours."]}}